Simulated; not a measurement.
{"formula": "Hf3Sb", "space_group": "I-4", "property": "relaxed structure and formation energy", "method": {"name": "r²SCAN", "program": "dft", "known_error": "On compounds other than oxides and halides in our tests, it missed measured formation enthalpies by 0.06 eV per atom and volumes by 1.6% on average. Its competing phases and elements may have used one too. Put on one zero, their energies agreed within 0.13 meV per atom in nine of ten, but about one magnetic run in fifty ended in another state."}, "notes": ["A learned potential took the relaxation's first steps, and DFT finished it. No distortion of lower symmetry was looked for, except any that an order of spins or orbitals brings, so the crystal may be unstable against one.", "The values with spin–orbit coupling rest on a further run, with no atom moved. All the others leave it out.", "The hull is built from a list of measured and predicted phases of these elements, in the same method. Most of those were relaxed by a learned potential and then loosely by DFT, which in a few left the potential's cell as it was.", "In our tests the cohesive energies of 22 transition metals missed by 0.4 eV per atom on average, and a compound carries its elements' errors in proportion.", "The states at the Fermi level are averaged over about 0.1 eV.", "A label such as Hf1 counts that element's sites, in the structure's order.", "The formation energy is relative to hcp Hf and rhombohedral Sb."], "values": {"formation_energy_eV_per_atom": -0.439, "energy_above_hull_meV_per_atom": 0, "cohesive_energy_eV_per_atom": 5.85, "band_gap_eV": 0.0, "states_at_fermi_level_per_eV_per_atom": 0.55, "unenhanced_sommerfeld_coefficient_mJ_per_K2_per_mol_of_atoms": 1.29, "density_g_per_cm3": 12.28, "volume_Å3_per_atom": 22.21, "magnetic_order": "none", "formation_energy_with_spin_orbit_eV_per_atom": -0.44, "band_gap_with_spin_orbit_eV": 0.0, "states_at_fermi_level_with_spin_orbit_per_eV_per_atom": 0.56, "dimensions_of_bonding": 3, "is_polar": false, "nearest_neighbours_Å": {"Hf–Sb": 2.86}, "neighbours": {"Hf1": "4 Sb (1 at 2.90, 2 at 2.91 and 1 at 2.93 Å) and 8 Hf at 3.10 to 3.45 Å", "Hf2": "2 Sb at 2.90 and 3.05 Å and 10 Hf at 3.00 to 3.59 Å", "Hf3": "3 Sb (1 at 2.86, 1 at 2.92 and 1 at 3.07 Å) and 10 Hf at 3.02 to 3.59 Å", "Sb": "9 Hf at 2.86 to 3.07 Å"}, "lowest_mixture_of_other_formulas": [{"formula": "Hf2Sb", "space_group": "Pnnm", "share_of_atoms": 0.75, "formation_energy_eV_per_atom": -0.524, "structure_is_by_analogy": true}, {"formula": "Hf", "share_of_atoms": 0.25}], "energy_above_that_mixture_meV_per_atom": -46}, "measured": ["Measured: density 12.37 g/cm³ (Fe3P type, X-ray density, X-ray powder diffraction)."], "structure": {"cell": {"a": 11.203, "c": 5.664}, "sites": [["Hf", "8g", 0.0241, 0.1454, 0.2245], ["Hf", "8g", 0.0821, 0.6059, 0.0459], ["Hf", "8g", 0.1854, 0.7152, 0.4886], ["Sb", "8g", 0.034, 0.2093, 0.7229]], "relaxed_in": "r²SCAN", "before_relaxation": {"source": "a calculated one from the Materials Project", "space_group": "I-4", "cell": {"a": 11.188, "c": 5.658}, "sites": [["Hf", "8g", 0.0238, 0.1455, 0.2248], ["Hf", "8g", 0.0822, 0.6057, 0.0466], ["Hf", "8g", 0.1857, 0.7151, 0.4883], ["Sb", "8g", 0.0338, 0.2095, 0.723]]}}, "notes_on_the_results": {"notes": ["Learned potentials relaxed some other structures of this formula and put them higher, and DFT didn't calculate them, so one may still be lower. The nearest are in space groups C2/c, P4_2/n and I4/mcm, and are estimated to lie about 25, 50 and 125 meV per atom higher.", "The relaxed crystal is itself among the listed phases, one from the Materials Project, and the Materials Project or the COD lists a sample in its space group.", "No lower state came from starting with parallel or opposed spins."]}, "run_times": {"relaxation_and_ground_state": ["r²SCAN single point, 5 runs (16 atoms): from 27 s (24 k-points, spin-polarised) to 2.6 min (160 k-points, light settings) on 4 vCPUs, summing to 7.7 min.", "r²SCAN single point, 7 runs (16 atoms, 160 k-points, spin-polarised, light settings): 23 to 84 s each on 16 vCPUs, summing to 6.7 min.", "r²SCAN relaxation (16 atoms, 160 k-points, 5 steps): 94 s on 4 vCPUs (AMD EPYC 9R45).", "r²SCAN single point with band energies (16 atoms, 160 k-points, bands at 101 k-points): 1.8 min on 4 vCPUs (AMD EPYC 9R45).", "r²SCAN single point with density of states (16 atoms, 81 k-points, 648-point k-mesh for the density of states): 59 s on 4 vCPUs (AMD EPYC 9R45).", "r²SCAN+SOC single point with density of states (16 atoms, 81 k-points, 648-point k-mesh for the density of states): 2.8 min on 16 vCPUs (AMD EPYC).", "Together these used 3.3 vCPU-hours."]}}